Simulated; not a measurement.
{"formula": "LaPt2InSi", "space_group": "P4/nmm", "property": "optical response and colour of a metal", "method": {"name": "r²SCAN", "program": "dft", "known_error": "In our tests on 21 metals, its reflectance near 633 nm missed the measured one by 4 percentage points in the median, but by 19 to 28 in copper, TiN and AuAl₂, and in an earlier test by 38 in VN."}, "notes": ["The spectrum is that of independent particles, without local fields or spin–orbit coupling. The free electrons' damping isn't calculated, but taken as 0.1 eV. The transitions between bands are smeared by 0.1 eV, and their lifetimes, which would smooth peaks and dips, are left out.", "A reflectance is a flat surface's at normal incidence, and the colour is that of its mirror reflection in daylight. They and ε are means over polarisations. The film is free-standing and has that mean ε, and the sunlight is AM1.5G. The sphere is far smaller than the wavelength, and a value for a range is a mean over photon energy.", "r²SCAN misplaces the f levels of La, so the transitions from or to them are unreliable.", "The lowest plasmon is taken as the first energy at which ε₁ rises through zero with an ε₂ under 2, or under 5 if that zero is sharp. The strongest peak of energy loss can lie far higher. Over 8 eV ε₁ often grazes zero, so the plasmon can be many eV wide, and another zero could have counted. Its energy hasn't been tested against measurement."], "structure": {"origin_choice": 2, "cell": {"a": 4.339, "c": 10.764}, "sites": [["La", "2c", 0.25, 0.25, 0.2361], ["Pt", "2a", 0.75, 0.25, 0], ["Pt", "2c", 0.25, 0.25, 0.6671], ["In", "2b", 0.75, 0.25, 0.5], ["Si", "2c", 0.25, 0.25, 0.886]], "relaxed_in": "r²SCAN", "starting_structure": "a calculated one from the Open Quantum Materials Database"}, "values": {"unscreened_plasma_energy_of_free_electrons_eV": 4.89, "least_unscreened_plasma_energy_over_polarisations_eV": 4.17, "polarisation_of_plasmon_and_onset": "across c", "lowest_plasmon_eV": 13.84, "interband_onset_eV": null, "reflectance_percent": {"450 nm": 41, "550 nm": 46, "633 nm": 47, "650 nm": 47}, "permittivity_at_633_nm": {"ε1": 0.76, "ε2": 13}, "interband_ε2": {"0.5 eV": 80, "0.75 eV": 43, "1 eV": 22, "1.25 eV": 13, "1.5 eV": 11, "2 eV": 13, "3 eV": 8.5, "5 eV": 8.9}, "colour_CIELAB": {"L*": 73, "a*": 1, "b*": 6, "C*": 6}, "sunlight_absorbed_by_an_opaque_piece_percent": 41, "daylight_through_a_10_nm_film_percent": 37, "width_of_hyperbolic_range_eV": 0.0, "absorption_of_a_small_sphere_in_water_um2_per_um3": {"400 to 700 nm": 22, "700 to 1350 nm": 8.2}, "mean_interband_ε2_from_800_to_2500_nm": 30}, "ground_state": {"method": "r²SCAN", "program": "dft", "energy_above_hull_meV_per_atom": 0, "magnetic_order": "none"}, "notes_on_the_results": {"notes": ["The free electrons' plasma energy is 4.89 eV (5.2 across c and 4.2 along c). The plasmon is given for light polarised across c, where the crystal conducts best. That polarisation's ε₁ first rises through zero at 1.71 eV, but with an ε₂ of 9.5 that is too damped to count as a plasmon. The lowest zero that is sharp, or has little loss, is the plasmon at 13.84 eV.", "Up to 8 eV, the mean ε₂ of the transitions between bands has local peaks of 13 at 2.1 eV and 10 at 4.0 eV. For light polarised across c, the ε₂ of the transitions between bands is already over 1 at 0.3 eV, the lowest energy that is looked at, so no onset is given. A clear window, in which it stays under 1 just above the plasmon, is looked for only where the plasmon lies under 5 eV.", "At 633 nm, by axis, ε is 2.9 + 15i across c and −3.6 + 7.8i along c. Depending on the polarisation, it reflects 46% across c and 50% along c, a contrast of 5 points by the unrounded values.", "The absorption of a small sphere of it in water has no strong, clear peak between 0.5 and 5 eV, but rises to 54 μm² per μm³ by 5 eV. The sphere's plasmon needs ε₁ near −3.5 and a small ε₂.", "From 5.29 eV to 6.76 eV, ε₁ is negative for one polarisation and positive for another, and that is the widest of several such stretches. But to count as hyperbolic it has to be larger in size than ε₂ in both, and no such range is 0.05 eV wide. Within that stretch it comes nearest at 5.60 eV, where ε is 0.79 + 6.7i across c and −2.9 + 7.5i along c."]}, "run_times": {"this_property": ["r²SCAN single point with independent-particle optics (10 atoms, 294 k-points, 147-point k-mesh for the optics, 171 bands, k·p interpolation between the k-points): 94 s on 4 vCPUs (AMD EPYC)."]}}